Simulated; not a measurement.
{"formula": "SrAl2O4", "space_group": "C2", "property": "second-order optical susceptibility", "method": {"name": "r²SCAN perturbation theory to third order, for the electrons at low frequency with the ions held", "program": "The DFT code for the response for the crystal's structure, with our own scripts for the figures over directions", "known_error": "In our tests on 17 crystals with gaps over 1.5 eV in r²SCAN, a main entry was typically 15% from the one measured with infrared light and at worst 3 times it, in NaNO₂, and small entries were far rougher."}, "notes": ["The response has local fields but no excitons, and keeps r²SCAN's own gap, which is about 4.9 eV on its k-mesh, though a mesh can miss the band edges.", "d is half of χ⁽²⁾, in Voigt's notation with x along a, y along b and z normal to both. Symmetry, and Kleinman's at low frequency, gives the entries that aren't listed, and all change sign in the inverted crystal.", "A powder's d is Kurtz and Perry's root mean square over orientations, which ignores phase matching. The largest d is a size, without its sign.", "Miller's ratio is the powder's d over the cube of the mean linear susceptibility.", "The remaining notes are on the crystal's structure and ground state.", "The gap in r²SCAN is typically 20 to 30% too narrow, by our tests."], "caution": "The crystal's structure or ground state is in some doubt; see the notes after the results.", "values": {"powder_d_pm_per_V": 0.36, "largest_d_with_pump_and_harmonic_polarised_alike_pm_per_V": 0.65, "light_polarised_for_that_d": "at θ = 39° from z and φ = 109° from x", "d_pm_per_V": {"d23": 0.51, "d14": -0.17, "d16": -0.08, "d22": 0.06}, "refractive_indices_for_light_polarised": {"at θ = 32° from z and φ = 180° from x": 1.653, "along b": 1.662, "at θ = 58° from z and φ = 0° from x": 1.674}, "miller_ratio_pm_per_V": 0.066}, "measured": ["Measured on Sr(AlO2)2 (P21): refractive index 1.649 (at 589 nm, least principal value)."], "structure": {"cell": {"a": 8.974, "b": 5.069, "c": 8.502, "beta": 93.64}, "sites": [["Sr", "4c", 0.0126, 0, 0.2413], ["Al", "4c", 0.1659, 0.4799, 0.5529], ["Al", "4c", 0.1671, 0.5339, 0.9437], ["O", "2a", 0, 0.6722, 0], ["O", "2b", 0, 0.3044, 0.5], ["O", "4c", 0.1667, 0.6128, 0.7434], ["O", "4c", 0.1735, 0.1909, 0.9699], ["O", "4c", 0.1867, 0.7507, 0.4295]], "relaxed_in": "r²SCAN", "starting_structure": "a calculated one from the Materials Project"}, "ground_state": {"method": "r²SCAN", "program": "dft", "energy_above_hull_meV_per_atom": 15, "magnetic_order": "none"}, "notes_on_the_results": {"notes": ["The structure was relaxed with older ones.", "The remaining notes are on the crystal's structure and ground state.", "The crystal lies 15 meV per atom above another structure of this formula, a measured one (COD 2002284) in space group P2_1."]}, "run_times": {"this_property": ["r²SCAN DFPT Raman tensors and χ⁽²⁾ with their ground state (14 atoms, 18 k-points, further k-points of its own for the field's response): 76 s on 16 vCPUs (Intel Xeon)."]}}